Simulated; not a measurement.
{"formula": "Sr2MgOsO6", "space_group": "I4/m", "property": "magnetic moments under pressure", "method": {"name": "r²SCAN, from cells of slightly less and more volume with the shape and atoms relaxed, at 0 K", "program": "dft", "known_error": "In our tests of r²SCAN on three strongly magnetic metals, the net moment's fall with pressure was within 12% of the measured one in two of them, but three times too small in YFe₂, and in 29 crystals whose d ln m/d ln V was 1 or more, another meta-GGA found no magnetic order in half, and typically differed by a factor of two in the rest."}, "notes": ["The values leave out spin–orbit coupling.", "The remaining notes are on the crystal's structure and ground state.", "Without a U, r²SCAN can turn an insulating oxide or halide with moments into a metal.", "The magnetic orders were compared without spin–orbit coupling, which is strong on Os, and can change which is lowest.", "r²SCAN can give a metal moments that are too large, or that the real one lacks, and can choose the wrong order."], "caution": "Some of these results are doubtful; see the notes after them.", "values": {"log_moment_slope_with_log_volume": 0.04, "hydrostatic_bulk_modulus_GPa": 145}, "structure": {"cell": {"a": 5.548, "c": 7.934}, "sites": [["Sr", "4d", 0, 0.5, 0.25], ["Mg", "2a", 0, 0, 0], ["Os", "2b", 0, 0, 0.5], ["O", "4e", 0, 0, 0.258], ["O", "8h", 0.2286, 0.2873, 0]], "relaxed_in": "r²SCAN", "starting_structure": "a calculated one from the Materials Project"}, "ground_state": {"method": "r²SCAN", "program": "dft", "energy_above_hull_meV_per_atom": 0, "magnetic_order": "ferromagnetic"}, "notes_on_the_results": {"notes": ["With 2% less and more volume (steps of 0.02 in ln V), and the shape and atoms relaxed, in the same magnetic order, the pressure changes by +3.04 and −2.77 GPa, which is a bulk modulus of 145 GPa. Each 1% of volume changes a by 0.34% and c by 0.31%.", "The integral of the spin density's size, which is 0.21 μB per atom, changes by −0.08% when squeezed and by +0.08% when stretched, so d ln m/d ln V is 0.04. The net moment doesn't change.", "Its elastic constants didn't settle whether the structure is mechanically stable, and these results are for it with its symmetry kept.", "The remaining notes are on the crystal's structure and ground state.", "The Os ions lie on a symmetry axis and, by a rough count from the net moment, may have their d level partly filled. Uniform strains that split it led to no clearly lower state, but no run started from a Jahn–Teller distortion that alternates from ion to ion. So r²SCAN could have missed a gap that needs such a distortion, or an order of the orbitals or charges."]}, "run_times": {"this_property": ["r²SCAN relaxation in a fixed cell, 7 runs (10 atoms, 9×9×9 k-mesh, spin-polarised): from 16 s (2 steps) to 22 s (3 steps) on 16 vCPUs (AMD EPYC), summing to 2.3 min."]}}